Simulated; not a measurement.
{"formula": "LuWO4", "space_group": "P2/c", "property": "phonon spectrum", "method": {"name": "harmonic phonons by finite displacements in r²SCAN+U", "program": "The DFT code for the forces and phonopy 4.13 for the interpolation, with our own scripts for the force constants and sums", "known_error": "In our tests of r²SCAN on magnetic insulators, mostly with a U, the highest optical frequency at Γ, without any longitudinal shift, was typically 1% from the measured one and at worst 35% (17 crystals), and the entropy, which lacks the spins' part, up to 22% too low (4)."}, "notes": ["The force constants are from frozen waves at 8 distinct wavevectors, on a superlattice that is at least 10 Å across.", "The LO–TO splitting is from Born charges and ε∞ found by perturbation theory with PBEsol+U, on the crystal as relaxed in PBEsol+U, with a U of 6.2 eV on W, so the longitudinal modes and the highest frequency are less sure than the rest.", "The sums over the modes are given whether or not the crystal survives to each temperature, and leave out anharmonicity, thermal expansion and the spins' part.", "An instability between the calculated wavevectors could be missed, as could a weak one to a uniform strain.", "The Debye temperature is that of a Debye spectrum with the same mean frequency, and can lie far from the usual one, which rests on the sound waves.", "The dispersion's lines are in the reciprocal axes of the conventional cell, and run from Γ up to the wave that doubles the primitive cell. A point with * is interpolated, which is least sure for the lowest branches, and can make a real mode imaginary. At ζ = 0 the longitudinal modes have their shift for that direction.", "Wavevectors q are in the reciprocal axes of the conventional cell.", "The values leave out spin–orbit coupling.", "The remaining notes are on the crystal's structure and ground state.", "The gap in r²SCAN+U may be too narrow, but a U on Mo or W can also open a gap in a crystal that is really a metal.", "The magnetic orders were compared without spin–orbit coupling, which is strong on W, and can change which is lowest.", "r²SCAN+U can choose the wrong magnetic order, or give one to a crystal that really has none.", "A U can give moments to a compound with one d electron that really has none, as it does the metal SrVO₃, and VO₂, whose ions really pair."], "caution": "The crystal's structure or ground state is in some doubt; see the notes after the results.", "structure": {"cell": {"a": 5.07, "b": 5.38, "c": 5.214, "beta": 96.29}, "sites": [["Lu", "2e", 0, 0.2348, 0.25], ["W", "2f", 0.5, 0.6978, 0.25], ["O", "4g", 0.2422, 0.0838, 0.6012], ["O", "4g", 0.2625, 0.4353, 0.9851]], "relaxed_in": "r²SCAN+U (U = 3 eV on W)", "starting_structure": "a calculated one from the Materials Project"}, "values": {"has_imaginary_modes": false, "highest_frequency_cm-1": 840, "optical_frequencies_at_gamma_cm-1": [105, 111, 118, 134, 138, 146, 155, 180, 185, 203, 239, 262, 265, 268, 270, 295, 308, 361, 401, 409, 413, 443, 489, 489, 505, 547, 617, 649, 652, 666, 708, 797, 822], "frequencies_at_zone_boundary_cm-1": {"q = (0, 1/2, 0)": [61, 70, 90, 97, 113, 124, 133, 150, 160, 161, 170, 183, 202, 254, 260, 261, 303, 310, 319, 335, 359, 377, 423, 444, 446, 473, 478, 521, 534, 643, 672, 684, 689, 708, 819, 829], "q = (0, 0, 1/2)": [75, 75, 86, 86, 122, 122, 146, 146, 153, 153, 187, 187, 227, 227, 249, 249, 307, 307, 339, 339, 380, 380, 398, 398, 461, 461, 497, 497, 622, 622, 665, 665, 720, 720, 806, 806], "q = (1/2, 0, 0)": [75, 85, 85, 98, 113, 134, 138, 146, 157, 163, 172, 184, 211, 220, 253, 260, 264, 290, 314, 353, 371, 396, 399, 423, 449, 484, 494, 519, 600, 615, 624, 641, 651, 795, 825, 840], "q = (1/2, 0, 1/2)": [83, 83, 93, 93, 123, 123, 133, 133, 171, 171, 184, 184, 233, 233, 261, 261, 322, 322, 344, 344, 382, 382, 416, 416, 438, 438, 505, 505, 587, 587, 627, 627, 749, 749, 814, 814], "q = (1/2, 1/2, 0)": [86, 89, 100, 108, 109, 120, 144, 146, 160, 164, 184, 191, 212, 243, 265, 272, 284, 322, 323, 335, 380, 394, 402, 418, 441, 471, 492, 505, 604, 613, 624, 624, 686, 794, 795, 829], "q = (1/2, 1/2, 1/2)": [88, 88, 96, 96, 105, 105, 122, 122, 181, 181, 198, 198, 246, 246, 268, 268, 310, 310, 339, 339, 390, 390, 417, 417, 451, 451, 493, 493, 594, 594, 650, 650, 722, 722, 813, 813], "q = (0, 1/2, 1/2)": [97, 97, 103, 103, 125, 125, 132, 132, 166, 166, 180, 180, 233, 233, 272, 272, 300, 300, 327, 327, 388, 388, 416, 416, 461, 461, 486, 486, 562, 562, 673, 673, 721, 721, 820, 820]}, "dispersion_cm-1": {"(ζ, 0, 0)": {"ζ = 0": [0, 0, 0, 105, 111, 118, 136, 138, 155, 168, 180, 185, 227, 239, 262, 266, 268, 270, 295, 361, 363, 406, 409, 413, 443, 489, 489, 505, 558, 617, 649, 652, 708, 797, 812, 822], "ζ = 1/4*": [44, 47, 92, 105, 110, 123, 125, 139, 149, 171, 178, 185, 221, 231, 261, 263, 266, 288, 292, 358, 366, 403, 404, 415, 446, 486, 490, 514, 573, 620, 640, 643, 679, 802, 814, 833], "ζ = 1/2": [75, 85, 85, 98, 113, 134, 138, 146, 157, 163, 172, 184, 211, 220, 253, 260, 264, 290, 314, 353, 371, 396, 399, 423, 449, 484, 494, 519, 600, 615, 624, 641, 651, 795, 825, 840]}, "(0, ζ, 0)": {"ζ = 0": [0, 0, 0, 105, 111, 118, 134, 144, 146, 155, 180, 185, 203, 239, 262, 265, 270, 295, 308, 330, 361, 401, 409, 443, 483, 489, 489, 505, 547, 649, 652, 666, 708, 708, 822, 822], "ζ = 1/4*": [38, 45, 69, 101, 108, 118, 141, 144, 153, 158, 180, 192, 196, 242, 263, 263, 283, 299, 324, 326, 359, 394, 411, 444, 468, 480, 484, 514, 541, 646, 665, 670, 702, 708, 819, 827], "ζ = 1/2": [61, 70, 90, 97, 113, 124, 133, 150, 160, 161, 170, 183, 202, 254, 260, 261, 303, 310, 319, 335, 359, 377, 423, 444, 446, 473, 478, 521, 534, 643, 672, 684, 689, 708, 819, 829]}, "(0, 0, ζ)": {"ζ = 0": [0, 0, 0, 105, 111, 118, 135, 138, 155, 164, 180, 185, 219, 239, 262, 267, 268, 270, 295, 361, 363, 409, 413, 443, 458, 489, 489, 505, 617, 638, 649, 652, 708, 722, 797, 822], "ζ = 1/4*": [41, 45, 81, 108, 109, 118, 129, 131, 161, 163, 186, 187, 219, 237, 245, 262, 289, 292, 310, 352, 366, 402, 403, 429, 452, 486, 492, 495, 619, 629, 658, 660, 712, 723, 799, 817], "ζ = 1/2": [75, 75, 86, 86, 122, 122, 146, 146, 153, 153, 187, 187, 227, 227, 249, 249, 307, 307, 339, 339, 380, 380, 398, 398, 461, 461, 497, 497, 622, 622, 665, 665, 720, 720, 806, 806]}}, "density_of_states": {"bin_width_cm-1": 50, "percent_of_modes": [1, 8, 14, 11, 5, 9, 7, 6, 8, 7, 2, 3, 5, 4, 3, 2, 5]}, "mean_frequency_cm-1": 358, "mean_frequency_by_element_cm-1": {"Lu": 132, "W": 183, "O": 458}, "debye_temperature_of_the_mean_frequency_K": 687, "widest_gap_cm-1": 10, "branch_groups": [{"branches": 28, "range_cm-1": [0, 521], "kinetic_energy_percent": {"O": 58, "Lu": 21, "W": 20}}, {"branches": 8, "range_cm-1": [531, 840], "kinetic_energy_percent": {"O": 96}}], "zero_point_energy_meV_per_atom": 66.6, "vibrational_free_energy_meV_per_atom": {"50 K": 66, "100 K": 65, "200 K": 55, "298 K": 37, "600 K": -52, "1000 K": -226}, "vibrational_entropy_J_per_K_mol_atoms": {"50 K": 1.5, "100 K": 5.4, "200 K": 13.6, "298 K": 20.4, "600 K": 35.3, "1000 K": 47.5}, "isochoric_heat_capacity_J_per_K_mol_atoms": {"50 K": 3.4, "100 K": 8.4, "200 K": 15.3, "298 K": 19.0, "600 K": 23.0, "1000 K": 24.2}, "isochoric_specific_heat_at_298_K_J_per_g_K": 0.27, "mean_on_site_force_constant_N_per_m": {"Lu": 219, "W": 576, "O": 233}, "rms_displacement_along_one_axis_at_298_K_Å": {"Lu": 0.063, "W": 0.055, "O": 0.076}, "rms_displacement_along_one_axis_at_0_K_Å": {"Lu": 0.029, "W": 0.026, "O": 0.054}, "rms_displacement_by_axis_at_298_K_Å": {"Lu": {"a": 0.063, "b": 0.063, "c": 0.061}, "W": {"a": 0.053, "b": 0.056, "c": 0.056}, "O": {"a": 0.075, "b": 0.076, "c": 0.077}}}, "ground_state": {"method": "r²SCAN+U", "program": "dft", "energy_above_hull_meV_per_atom": 9, "magnetic_order": "antiferromagnetic"}, "notes_on_the_results": {"notes": ["The optical frequencies at Γ are without the shift of the longitudinal modes, which takes none above the highest.", "The zone's boundary is listed only where a wave doubles the cell. The softest mode there has 62% of its kinetic energy on W and 29% on Lu, and moves the atoms mostly along c. W moves furthest.", "The forces are those of its calculated antiferromagnetic order at 0 K.", "The remaining notes are on the crystal's structure and ground state.", "Learned potentials relaxed some other structures of this formula and put them higher, and DFT didn't calculate them, so one may still be lower.", "A U works against bonds between atoms of Mo or W, and favours moments in their place: in our tests with r²SCAN, it removed the pairs of MoO₂'s measured structure, and took the real La₂Mo₂O₇ from 9 to 67 meV per atom above the hull. Here such atoms have moments and lie near enough to bond, so those moments, the structure and any gap may be false, and the crystal may seem more stable than it is."]}, "run_times": {"this_property": ["r²SCAN+U single point, 85 runs (spin-polarised): from 23 s (12 atoms, 192 k-points) to 94 s (24 atoms, 96 k-points) on 16 vCPUs (AMD EPYC), summing to 77 min.", "PBEsol+U single point, 5 runs (12 atoms, spin-polarised): from 9 s (36 k-points, light settings) to 52 s (72 k-points) on 4 vCPUs (AMD EPYC), summing to 2.6 min.", "PBEsol+U search for the lowest filling of the orbitals, 2 runs (12 atoms, 3×3×3 k-mesh, spin-polarised, light settings): 12 s to 2.1 min each on 4 vCPUs (AMD EPYC).", "PBEsol+U relaxation (12 atoms, 72 k-points, spin-polarised, 7 steps): 18 s on 16 vCPUs (AMD EPYC).", "PBEsol+U single point with band energies, 3 runs (12 atoms, 280 k-points, spin-polarised): from 19 s (bands at 30 k-points) to 28 s (bands at 148 k-points) on 16 vCPUs (AMD EPYC), summing to 66 s.", "PBEsol+U DFPT permittivity and Born charges with their ground state (12 atoms, 108 k-points, 144-point k-mesh for the field's response in a reduced basis, spin-polarised): 2.9 min on 16 vCPUs (AMD EPYC).", "phonopy, phonon spectrum and thermal properties from given force constants (12 atoms): 7 s on 4 vCPUs (Intel Xeon).", "phonopy, phonon density of states from given force constants (12 atoms): 3 s on 4 vCPUs (Intel Xeon).", "phonopy, phonon dispersion from given force constants (12 atoms): 2 s on 4 vCPUs (Intel Xeon).", "Together these used 22 vCPU-hours."]}}